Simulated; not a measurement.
{"formula": "NaGe", "space_group": "P2_1/c", "property": "electric field gradients and quadrupole couplings", "method": {"name": "r²SCAN", "program": "dft", "known_error": "In our tests on 74 crystals, 83 quadrupole couplings of various elements lay typically 10% from the measured ones, and within 25% four times in five, though small ones can be far off."}, "notes": ["The gradients are for atoms at rest. Vzz is the tensor's principal value of largest size. A coupling is the size of eQVzz/h, for the isotope's tabulated quadrupole moment Q (Stone, IAEA, INDC(NDS)-0833, 2021). A site's number counts its element's sites in the structure's order.", "The remaining notes are on the crystal's structure and ground state.", "The gap in r²SCAN is typically 20 to 30% too narrow, by our tests."], "caution": "Some of these results are doubtful; see the notes after them.", "structure": {"cell": {"a": 11.763, "b": 6.643, "c": 11.418, "beta": 115.79}, "sites": [["Na", "4e", 0.0931, 0.0697, 0.2332], ["Na", "4e", 0.1409, 0.6446, 0.0502], ["Na", "4e", 0.3955, 0.6874, 0.8969], ["Na", "4e", 0.394, 0.163, 0.7637], ["Ge", "4e", 0.1248, 0.1824, 0.9938], ["Ge", "4e", 0.1946, 0.516, 0.3463], ["Ge", "4e", 0.3261, 0.5329, 0.595], ["Ge", "4e", 0.3225, 0.2073, 0.4753]], "relaxed_in": "r²SCAN", "starting_structure": "a calculated one from the Materials Project"}, "values": {"sites": {"Na1": {"Vzz_1e21_V_per_m2": 1.13, "asymmetry": 0.7, "Vzz_axis": "at 70° to its shortest bond (to Ge)", "isotope": "23Na", "quadrupole_coupling_size_MHz": 2.85, "highest_NQR_line_MHz": 1.54}, "Na2": {"Vzz_1e21_V_per_m2": 0.75, "asymmetry": 0.71, "Vzz_axis": "at 74° to its shortest bond (to Ge)", "isotope": "23Na", "quadrupole_coupling_size_MHz": 1.87, "highest_NQR_line_MHz": 1.01}, "Na3": {"Vzz_1e21_V_per_m2": -0.69, "asymmetry": 0.71, "Vzz_axis": "at 22° to its shortest bond (to Ge)", "isotope": "23Na", "quadrupole_coupling_size_MHz": 1.72, "highest_NQR_line_MHz": 0.932}, "Na4": {"Vzz_1e21_V_per_m2": 1.1, "asymmetry": 0.8, "Vzz_axis": "at 61° to its shortest bond (to Ge)", "isotope": "23Na", "quadrupole_coupling_size_MHz": 2.78, "highest_NQR_line_MHz": 1.53}, "Ge1": {"Vzz_1e21_V_per_m2": -1.08, "asymmetry": 0.89, "isotope": "73Ge", "quadrupole_coupling_size_MHz": 5.14, "highest_NQR_line_MHz": 0.798}, "Ge2": {"Vzz_1e21_V_per_m2": -3.9, "asymmetry": 0.86, "isotope": "73Ge", "quadrupole_coupling_size_MHz": 18.5, "highest_NQR_line_MHz": 2.89}, "Ge3": {"Vzz_1e21_V_per_m2": 2.42, "asymmetry": 0.21, "isotope": "73Ge", "quadrupole_coupling_size_MHz": 11.4, "highest_NQR_line_MHz": 1.9}, "Ge4": {"Vzz_1e21_V_per_m2": 3.42, "asymmetry": 0.7, "isotope": "73Ge", "quadrupole_coupling_size_MHz": 16.2, "highest_NQR_line_MHz": 2.59}}}, "ground_state": {"method": "r²SCAN", "program": "dft", "energy_above_hull_meV_per_atom": 0, "magnetic_order": "none"}, "notes_on_the_results": {"notes": ["Where the asymmetry is near 1, Vzz's sign and axis say little."]}, "run_times": {"this_property": ["r²SCAN single point with electric field gradients (32 atoms, 54 k-points): 20 s on 16 vCPUs (AMD EPYC)."]}}